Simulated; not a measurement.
{"formula": "Mg3Pt12Sb", "space_group": "P4/mmm", "property": "electric field gradients and quadrupole couplings", "method": {"name": "r²SCAN", "program": "dft", "known_error": "These runs use's own PAW data, which differ from the ground state's."}, "notes": ["The gradients are for atoms at rest. Vzz is the tensor's principal value of largest size. A coupling is the size of eQVzz/h, for the isotope's tabulated quadrupole moment Q (Stone, IAEA, INDC(NDS)-0833, 2021). A site's number counts its element's sites in the structure's order.", "Spin–orbit coupling is left out, which can move the gradients at and beside Pt and Sb. In our tests it moved some heavy elements' by next to nothing, and Bi's in Bi₂Se₃ by over half."], "caution": "Some of these results are doubtful; see the notes after them.", "structure": {"cell": {"a": 3.945, "c": 15.935}, "sites": [["Mg", "1a", 0, 0, 0], ["Mg", "2g", 0, 0, 0.2439], ["Pt", "1c", 0.5, 0.5, 0], ["Pt", "1d", 0.5, 0.5, 0.5], ["Pt", "2h", 0.5, 0.5, 0.2458], ["Pt", "4i", 0, 0.5, 0.1225], ["Pt", "4i", 0, 0.5, 0.3682], ["Sb", "1b", 0, 0, 0.5]], "relaxed_in": "r²SCAN", "starting_structure": "a calculated one from the Alexandria database"}, "values": {"sites": {"Mg1": {"Vzz_1e21_V_per_m2": -0.03}, "Mg2": {"Vzz_1e21_V_per_m2": -0.02}, "Pt1": {"Vzz_1e21_V_per_m2": -7.33, "asymmetry": 0.0, "Vzz_axis": "along c"}, "Pt2": {"Vzz_1e21_V_per_m2": -19.5, "asymmetry": 0.0, "Vzz_axis": "along c"}, "Pt3": {"Vzz_1e21_V_per_m2": -6.91, "asymmetry": 0.0, "Vzz_axis": "along c"}, "Pt4": {"Vzz_1e21_V_per_m2": -6.65, "asymmetry": 0.48, "Vzz_axis": "at right angles to c"}, "Pt5": {"Vzz_1e21_V_per_m2": -12.7, "asymmetry": 0.2, "Vzz_axis": "at right angles to c"}, "Sb": {"Vzz_1e21_V_per_m2": 6.46, "asymmetry": 0.0, "isotope": "121Sb", "quadrupole_coupling_size_MHz": 84.8, "highest_NQR_line_MHz": 25.5}}}, "ground_state": {"method": "r²SCAN", "program": "dft", "energy_above_hull_meV_per_atom": 20, "magnetic_order": "none"}, "notes_on_the_results": {"notes": ["By Löwdin's projections in the DFT code, Pt1's d orbitals hold 9.06 electrons, and dxy + dx²−y² − (dxz + dyz)/2 − dz² is +0.15, with z along the axis of Vzz; Pt2's d orbitals hold 9.10 electrons, and dxy + dx²−y² − (dxz + dyz)/2 − dz² is −0.03, with z along the axis of Vzz; Pt5's d orbitals hold 9.08 electrons, and dxy + dx²−y² − (dxz + dyz)/2 − dz² is +0.08, with z along the axis of Vzz. These counts move charge from anions to cations, so they compare only between sites with like neighbours, and to about 0.03 electron. A positive imbalance makes Vzz more positive, but uneven p orbitals, which aren't counted, often outweigh it.", "The gradient at Pt1, Pt2, Pt3, Pt4 and Pt5 is what is left of large parts that cancel.", "At Mg1, Mg2 and Sb, a coarser mesh of k-points may change the gradient by up to a quarter, or by 0.04 × 10²¹ V/m² where it is small.", "We haven't compared a gradient at Pt1, Pt2, Pt3, Pt4 and Pt5 with measurement, so the known error doesn't cover it.", "At Mg1 the asymmetry comes out as 0.00, and 25Mg's coupling and highest NQR line as 0.16 and 0.048 MHz. Only Vzz is given as a value, and it shows only that the gradient is near zero, since in a metal so small a one may be mostly the k-mesh's noise.", "At Mg2 the asymmetry comes out as 0.00, and 25Mg's coupling and highest NQR line as 0.08 and 0.024 MHz. Only Vzz is given as a value, and it shows only that the gradient is near zero, since in a metal so small a one may be mostly the k-mesh's noise."]}, "run_times": {"this_property": ["r²SCAN single point with electric field gradients (16 atoms, 768 k-points): 70 s on 4 vCPUs (Intel Xeon).", "r²SCAN single point with electric field gradients on a coarser k-mesh as a check (16 atoms, 392 k-points): 69 s on 4 vCPUs (Intel Xeon).", "r²SCAN single point (16 atoms, 864 k-points): 21 s on 16 vCPUs (AMD EPYC).", "Together these used 15 vCPU-minutes."]}}